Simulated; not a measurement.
{"formula": "YIrAl4", "space_group": "Cmcm", "property": "relaxed structure and formation energy", "method": {"name": "r²SCAN", "program": "dft", "known_error": "On alloys and other crystals with few anions or none in our tests, it missed measured formation enthalpies by 0.05 eV per atom and volumes by 1.5% on average. Its competing phases and elements may have used any of our builds. Put on one zero, their energies agreed within 0.13 meV per atom in nine of ten, but about one magnetic run in fifty ended in another state."}, "notes": ["A learned potential took the relaxation's first steps, and DFT finished it. No distortion of lower symmetry was looked for, except any that an order of spins or orbitals brings, so the crystal may be unstable against one.", "The values with spin–orbit coupling rest on a further run, with no atom moved. All the others leave it out.", "The hull is built from a list of measured and predicted phases of these elements, in the same method. Most of those were relaxed by a learned potential and then loosely by DFT, which in a few left the potential's cell as it was.", "In our tests the cohesive energies of 22 transition metals missed by 0.4 eV per atom on average, and a compound carries its elements' errors in proportion.", "The states at the Fermi level are averaged over about 0.1 eV.", "A label such as Al1 counts that element's sites, in the structure's order.", "The formation energy is relative to hcp Y (ferromagnetic in r²SCAN, unlike the real metal; the moments lower that metal by about 40 meV per Y atom), fcc Ir and fcc Al.", "Our list of phases has no other structure of this formula, so none was compared."], "structure": {"cell": {"a": 4.157, "b": 15.74, "c": 6.688}, "sites": [["Y", "4c", 0, 0.38, 0.25], ["Ir", "4c", 0, 0.7238, 0.25], ["Al", "4a", 0, 0, 0], ["Al", "4c", 0, 0.5709, 0.25], ["Al", "8f", 0, 0.1867, 0.0528]], "relaxed_in": "r²SCAN", "before_relaxation": {"source": "a calculated one from the Alexandria database", "space_group": "Cmcm", "cell": {"a": 4.185, "b": 15.743, "c": 6.727}, "sites": [["Y", "4c", 0, 0.3789, 0.25], ["Ir", "4c", 0, 0.7235, 0.25], ["Al", "4a", 0, 0, 0], ["Al", "4c", 0, 0.5692, 0.25], ["Al", "8f", 0, 0.1854, 0.0523]]}}, "values": {"formation_energy_eV_per_atom": -0.734, "energy_above_hull_meV_per_atom": 102, "cohesive_energy_eV_per_atom": 5.0, "band_gap_eV": 0.0, "states_at_fermi_level_per_eV_per_atom": 0.29, "unenhanced_sommerfeld_coefficient_mJ_per_K2_per_mol_of_atoms": 0.67, "density_g_per_cm3": 5.91, "volume_Å3_per_atom": 18.23, "magnetic_order": "none", "formation_energy_with_spin_orbit_eV_per_atom": -0.728, "band_gap_with_spin_orbit_eV": 0.0, "states_at_fermi_level_with_spin_orbit_per_eV_per_atom": 0.28, "dimensions_of_bonding": 3, "is_polar": false, "nearest_neighbours_Å": {"Ir–Al": 2.41, "Al–Al": 2.64, "Y–Al": 3.0}, "neighbours": {"Y": "13 Al at 3.00 to 3.43 Å and 2 Ir at 3.22 Å", "Ir": "7 Al (1 at 2.41, 2 at 2.47 and 4 at 2.53 Å) and 2 Y at 3.22 Å", "Al1": "6 Al (4 at 2.89 and 2 at 2.96 Å) and 4 Y at 3.27 Å", "Al2": "1 Ir at 2.41 Å, 8 Al (4 at 2.89 and 4 at 3.06 Å) and 3 Y (1 at 3.00 and 2 at 3.43 Å) [distorted cuboctahedron]", "Al3": "3 Ir (1 at 2.47 and 2 at 2.53 Å), 6 Al (1 at 2.64, 3 at 2.96 and 2 at 3.06 Å) and 3 Y (2 at 3.09 and 1 at 3.32 Å)"}, "lowest_mixture_of_other_formulas": [{"formula": "Y2Ir3Al9", "space_group": "Cmcm", "share_of_atoms": 0.778, "formation_energy_eV_per_atom": -0.941, "structure_is_from": "the Materials Project"}, {"formula": "YAl3", "space_group": "P6_3/mmc", "share_of_atoms": 0.222, "formation_energy_eV_per_atom": -0.468, "structure_is_from": "the Materials Project"}], "energy_above_that_mixture_meV_per_atom": 102}, "notes_on_the_results": {"notes": ["No lower state came from starting with parallel spins.", "Its electrons could fill whole bands, but these overlap the next by at least 1.79 eV."]}, "run_times": {"relaxation_and_ground_state": ["The learned potential PET-MAD, first guess at the structure, which DFT may not use (12 atoms): 14 s on 4 vCPUs (AMD EPYC).", "r²SCAN single point, 5 runs (12 atoms): from 10 s (162 k-points, light settings) to 19 s (384 k-points) on 4 vCPUs, summing to 82 s.", "r²SCAN relaxation, 2 runs (12 atoms): 9 s (162 k-points, 6 steps) and 12 s (384 k-points, 4 steps) on 16 vCPUs (AMD EPYC).", "r²SCAN single point with band energies (12 atoms, 240 k-points, bands at 217 k-points): 9 s on 16 vCPUs (AMD EPYC).", "r²SCAN single point with density of states (12 atoms, 135 k-points, 1,080-point k-mesh for the density of states): 8 s on 16 vCPUs (AMD EPYC).", "r²SCAN+SOC single point with density of states (12 atoms, 135 k-points, 1,080-point k-mesh for the density of states): 26 s on 16 vCPUs (AMD EPYC).", "Together these used 23 vCPU-minutes."]}}